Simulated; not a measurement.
{"formula": "Ca5MgZn", "space_group": "P4/mmm", "property": "Bader charges", "method": {"name": "r²SCAN, with Bader's analysis of the density", "program": "our DFT code", "known_error": "In our tests on over 100 crystals, our DFT code's and VASP's mean charges of an element differed by 0.01 e in the median, and by about 0.3 e at most, in perchlorates, where our DFT code's match a calculation with all the electrons."}, "notes": ["Sites are numbered by element in the order of the structure's list, and are given only where an element's atoms differ by 0.05 e or more.", "A Bader charge is not an oxidation state: in a salt it's usually smaller, and in an alloy it also counts how the atoms share the space.", "Our own script averages the atoms' charges, and gives any maximum of the density on a bond between two like atoms of a non-metal or metalloid to those atoms.", "The remaining notes are on the crystal's structure and ground state.", "r²SCAN can give a metal moments that are too large, or that the real one lacks, and can choose the wrong order."], "caution": "Some of these results are doubtful; see the notes after them.", "values": {"mean_charges_e": null}, "structure": {"cell": {"a": 5.185, "c": 9.057}, "sites": [["Ca", "1a", 0, 0, 0], ["Ca", "4i", 0, 0.5, 0.3043], ["Mg", "1c", 0.5, 0.5, 0], ["Zn", "1b", 0, 0, 0.5]], "relaxed_in": "r²SCAN", "starting_structure": "a calculated one from the Alexandria database"}, "ground_state": {"method": "r²SCAN", "program": "our DFT code", "energy_above_hull_meV_per_atom": 68, "magnetic_order": "ferromagnetic"}, "notes_on_the_results": {"notes": ["A run for this analysis departs from the ground state's: a moment differs by 0.95 μB. So one of the two isn't converged, or they are in different states. For that reason its figures, which follow, don't count as the crystal's values.", "Bader charges, in e, as each element's mean: Ca +1.11, Mg −2.51 and Zn −3.03.", "Where an element's atoms differ, their charges by site are: Ca1 +1.03 and Ca2 +1.13.", "The atoms' regions have mean volumes, in Å³, of: Ca 21.3, Mg 73.3 and Zn 63.6."]}, "run_times": {"this_property": ["Our DFT code, r²SCAN single point with Bader charges, 2 runs (7 atoms, 392 k-points, spin-polarised): 69 to 87 s each on 4 vCPUs (AMD EPYC)."]}}